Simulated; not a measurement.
{"formula": "SrCaNiSi", "space_group": "R3m", "property": "Bader charges", "method": {"name": "r²SCAN+rVV10, with Bader's analysis of the density", "program": "our DFT code", "known_error": "In our tests on over 100 crystals, our DFT code's and VASP's mean charges of an element differed by 0.01 e in the median, and by about 0.3 e at most, in perchlorates, where our DFT code's match a calculation with all the electrons."}, "notes": ["A Bader charge is not an oxidation state: in a salt it's usually smaller, and in an alloy it also counts how the atoms share the space.", "Our own script averages the atoms' charges, and gives any maximum of the density on a bond between two like atoms of a non-metal or metalloid to those atoms.", "Electrons between the atoms, as in an electride, count as an atom's unless the density has a maximum there."], "structure": {"cell": {"a": 4.049, "c": 23.61}, "sites": [["Sr", "3a", 0, 0, 0], ["Ca", "3a", 0, 0, 0.1703], ["Ni", "3a", 0, 0, 0.757], ["Si", "3a", 0, 0, 0.4236]], "relaxed_in": "r²SCAN+rVV10", "starting_structure": "a calculated one from the Alexandria database"}, "values": {"mean_charges_e": {"Sr": 1.06, "Ca": 0.86, "Ni": -0.99, "Si": -0.94}, "mean_basin_volumes_Å3": {"Sr": 29.7, "Ca": 31.3, "Ni": 23.0, "Si": 27.7}}, "ground_state": {"method": "r²SCAN+rVV10", "program": "our DFT code", "energy_above_hull_meV_per_atom": 71, "magnetic_order": "none"}, "run_times": {"this_property": ["Our DFT code, r²SCAN+rVV10 single point with Bader charges (4 atoms, 2,048 k-points): 42 s on 4 vCPUs (AMD EPYC)."]}}